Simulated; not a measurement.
{"formula": "GeAs", "space_group": "R-3m", "property": "electric field gradients and quadrupole couplings", "method": {"name": "r²SCAN+rVV10", "program": "dft", "known_error": "In our tests on 74 crystals, 83 quadrupole couplings of various elements lay typically 10% from the measured ones, and within 25% four times in five, though small ones can be far off."}, "notes": ["The gradients are for atoms at rest. Vzz is the tensor's principal value of largest size. A coupling is the size of eQVzz/h, for the isotope's tabulated quadrupole moment Q (Stone, IAEA, INDC(NDS)-0833, 2021)."], "caution": "Some of these results are doubtful; see the notes after them.", "structure": {"cell": {"a": 3.774, "c": 23.415}, "sites": [["Ge", "6c", 0, 0, 0.052], ["As", "6c", 0, 0, 0.2336]], "relaxed_in": "r²SCAN+rVV10", "starting_structure": "a calculated one from the Alexandria database"}, "values": {"sites": {"Ge": {"Vzz_1e21_V_per_m2": -1.87, "asymmetry": 0.0, "isotope": "73Ge", "quadrupole_coupling_size_MHz": 8.87, "highest_NQR_line_MHz": 1.48}, "As": {"Vzz_1e21_V_per_m2": -10.2, "asymmetry": 0.0, "Vzz_axis": "along c", "isotope": "75As", "quadrupole_coupling_size_MHz": 76.7, "highest_NQR_line_MHz": 38.4}}}, "ground_state": {"method": "r²SCAN+rVV10", "program": "dft", "energy_above_hull_meV_per_atom": 31, "magnetic_order": "none"}, "notes_on_the_results": {"notes": ["By Löwdin's projections, As's p orbital along the axis of Vzz holds 1.31 electrons, and the two across it 1.04 each on average. These counts move charge from anions to cations, so they compare only between sites with like neighbours, and to about 0.03 electron. In our tests such counts followed large changes of a gradient, but not always those of about 10%.", "At Ge, a coarser mesh of k-points may change the gradient by up to a quarter, or by 0.04 × 10²¹ V/m² where it is small.", "The remaining notes are on the crystal's structure and ground state.", "The crystal lies 31 meV per atom above another structure of this formula, one from the Materials Project in space group C2/m."]}, "run_times": {"this_property": ["r²SCAN+rVV10 single point with electric field gradients, 2 runs (4 atoms): 15 s (4,624 k-points) and 25 s (10,800 k-points) on 16 vCPUs (Intel Xeon).", "r²SCAN+rVV10 single point (4 atoms, 2,700 k-points): 39 s on 4 vCPUs (Intel Xeon).", "Together these used 13 vCPU-minutes."]}}